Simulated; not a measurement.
{"formula": "La2Pt4Zn5", "space_group": "Fmmm", "property": "orbital make-up of the electronic states", "method": {"name": "r²SCAN, with Löwdin's projections of the states", "program": "our DFT code", "known_error": "In our tests on 61 crystals, our DFT code and VASP agreed within 0.05 eV on a centre and 1 point on a share nine times in ten, but another choice of orbitals often changes a share by 10 to 60% of itself, and typically moves a centre by 0.1 eV, or by 0.3 for an early metal's d and 0.7 for a metal's p."}, "notes": ["Our DFT code projects the states on free atoms' orbitals, made orthogonal by Löwdin's method, and our own script averages over energy, so counts and shares are approximate.", "A shell's centre is the mean energy of the middle 80% of its filled states, over all its element's atoms, and its marks are the means around their 10% and 90% points. Its count includes its share of the bonds, so a formally empty shell has one too.", "In our tests against measurement (in arXiv:1505.05245 and arXiv:2007.11150), r²SCAN put the d states of Zn and Cd 1.6 to 3.2 eV too high.", "Energies are from the Fermi level, and states are counted down to −12 eV, or −17 for La 5d and Zn 3d. A shell may have gaps between its marks, so its centre is a mean and needn't be a level. Weight in a distant band can pull a mark far out, and the centre too.", "Densities of states are of both spins, and are converged to about 5%, except beside narrow peaks and in dips. Those at the Fermi level are averaged over about 0.1 eV, so beside a steep edge they take in its tail.", "The d shell of La is wide enough to take in part of the neighbours' states, so its weight in the filled states and at the Fermi level can be too high.", "The f shell of La is empty in the free atom, so its count is mixed in from other states, and its weight in the filled states and at the Fermi level depends much on the projection.", "These states are calculated without spin–orbit coupling, which would split Pt 5d."], "caution": "Some of these results are doubtful; see the notes after them.", "values": {"filled_shells": {"La 5d": {"electrons_per_atom": 2.4, "centre_eV": -2.66, "lower_mark_eV": -6.2, "upper_mark_eV": -0.3}, "La 4f": {"electrons_per_atom": 0.2, "centre_eV": -2.3, "lower_mark_eV": -4.9, "upper_mark_eV": -0.3}, "Pt 5d": {"electrons_per_atom": 9.2, "centre_eV": -3.2, "lower_mark_eV": -5.1, "upper_mark_eV": -1.8}, "Zn 3d": {"electrons_per_atom": 10.0, "centre_eV": -7.4, "lower_mark_eV": -7.8, "upper_mark_eV": -6.8}}, "states_at_the_fermi_level_per_eV_per_atom": 0.37, "mean_states_per_eV_per_atom_in_ranges_from_the_fermi_level": {"−1.5 to 0 eV": 0.42, "−0.3 to 0 eV": 0.47, "0 to 0.3 eV": 0.38, "0 to 1.5 eV": 0.42}, "shares_at_the_fermi_level_percent": {"La 5d": 37, "Pt 5d": 14, "La 4f": 4, "Zn 3d": 1, "the rest": 45}, "states_at_the_fermi_level_per_eV_per_atom_of_its_element": {"La 5d": 0.74, "La 4f": 0.071, "Pt 5d": 0.14, "Zn 3d": 0.009}}, "structure": {"cell": {"a": 5.354, "b": 9.731, "c": 16.083}, "sites": [["La", "8i", 0, 0, 0.3498], ["Pt", "16m", 0, 0.1538, 0.1277], ["Zn", "4a", 0, 0, 0], ["Zn", "8e", 0.25, 0.25, 0], ["Zn", "8f", 0.25, 0.25, 0.25]], "relaxed_in": "r²SCAN", "starting_structure": "a calculated one from the Alexandria database"}, "ground_state": {"method": "r²SCAN", "program": "our DFT code", "energy_above_hull_meV_per_atom": 42, "magnetic_order": "none"}, "notes_on_the_results": {"notes": ["Within 1.5 eV of the Fermi level the density of states, per eV and atom and averaged over about 0.1 eV, is highest (0.86) at the lower end of that range. Within 1.5 eV of the Fermi level it is lowest (0.27) at −0.40 eV.", "The rest of the states lies in shells that aren't named, such as most elements' outer s, or in no orbital, as between the atoms. At the Fermi level it is so large that the named shells are a poor description. Most metals' empty p shells aren't projected on, so their neighbours' counts and shares take in part of that weight."]}, "run_times": {"this_property": ["Our DFT code, r²SCAN single point with density of states (11 atoms, 8×8×8 k-mesh, 15×15×15 k-mesh for the density of states): 60 s on 16 vCPUs (AMD EPYC)."]}}